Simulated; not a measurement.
{"formula": "YPt2Al4", "space_group": "Pnma", "property": "relaxed structure and formation energy", "method": {"name": "r²SCAN", "program": "dft", "known_error": "On alloys and other crystals with few anions or none in our tests, it missed measured formation enthalpies by 0.05 eV per atom and volumes by 1.5% on average. Its competing phases and elements may have used any of our builds. Put on one zero, their energies agreed within 0.13 meV per atom in nine of ten, but about one magnetic run in fifty ended in another state."}, "notes": ["A learned potential took the relaxation's first steps, and DFT finished it. No distortion of lower symmetry was looked for, except any that an order of spins or orbitals brings, so the crystal may be unstable against one.", "The values with spin–orbit coupling rest on a further run, with no atom moved. All the others leave it out.", "The hull is built from a list of measured and predicted phases of these elements, in the same method. Most of those were relaxed by a learned potential and then loosely by DFT, which in a few left the potential's cell as it was.", "In our tests the cohesive energies of 22 transition metals missed by 0.4 eV per atom on average, and a compound carries its elements' errors in proportion.", "The states at the Fermi level are averaged over about 0.1 eV.", "A label such as Pt1 counts that element's sites, in the structure's order.", "The formation energy is relative to hcp Y (ferromagnetic in r²SCAN, unlike the real metal; the moments lower that metal by about 40 meV per Y atom), fcc Pt and fcc Al.", "Our list of phases has no other structure of this formula, so none was compared."], "structure": {"cell": {"a": 17.167, "b": 4.258, "c": 6.63}, "sites": [["Y", "4c", 0.1406, 0.25, 0.0142], ["Pt", "4c", 0.2158, 0.25, 0.5317], ["Pt", "4c", 0.4627, 0.25, 0.7454], ["Al", "4c", 0.0694, 0.25, 0.4875], ["Al", "4c", 0.3057, 0.25, 0.2303], ["Al", "4c", 0.3148, 0.25, 0.8272], ["Al", "4c", 0.4664, 0.25, 0.3482]], "relaxed_in": "r²SCAN", "before_relaxation": {"source": "a calculated one from the Alexandria database", "space_group": "Pnma", "cell": {"a": 17.29, "b": 4.279, "c": 6.635}, "sites": [["Y", "4c", 0.1402, 0.25, 0.0143], ["Pt", "4c", 0.2151, 0.25, 0.5295], ["Pt", "4c", 0.4617, 0.25, 0.7447], ["Al", "4c", 0.0692, 0.25, 0.4901], ["Al", "4c", 0.3065, 0.25, 0.2302], ["Al", "4c", 0.3139, 0.25, 0.8238], ["Al", "4c", 0.4651, 0.25, 0.3451]]}}, "values": {"formation_energy_eV_per_atom": -1.039, "energy_above_hull_meV_per_atom": 28, "cohesive_energy_eV_per_atom": 5.3, "band_gap_eV": 0.0, "states_at_fermi_level_per_eV_per_atom": 0.37, "unenhanced_sommerfeld_coefficient_mJ_per_K2_per_mol_of_atoms": 0.88, "density_g_per_cm3": 8.04, "volume_Å3_per_atom": 17.31, "magnetic_order": "none", "formation_energy_with_spin_orbit_eV_per_atom": -1.034, "band_gap_with_spin_orbit_eV": 0.0, "states_at_fermi_level_with_spin_orbit_per_eV_per_atom": 0.37, "dimensions_of_bonding": 3, "is_polar": false, "nearest_neighbours_Å": {"Pt–Al": 2.52, "Y–Al": 2.99}, "neighbours": {"Y": "10 Al at 2.99 to 3.37 Å and 6 Pt at 3.17 to 3.51 Å", "Pt1": "7 Al at 2.52 to 2.59 Å and 3 Y (2 at 3.26 and 1 at 3.45 Å)", "Pt2": "7 Al at 2.53 to 2.72 Å and 2 Y at 3.17 Å", "Al1": "4 Pt (1 at 2.53, 1 at 2.55 and 2 at 2.72 Å), 7 Al at 2.84 to 3.26 Å and 1 Y at 3.37 Å", "Al2": "3 Pt (1 at 2.52 and 2 at 2.53 Å), 4 Al (1 at 2.68, 1 at 2.87 and 2 at 3.04 Å) and 3 Y (2 at 2.99 and 1 at 3.17 Å)", "Al3": "4 Pt (2 at 2.58, 1 at 2.59 and 1 at 2.60 Å), 5 Al (1 at 2.68, 2 at 3.04 and 2 at 3.10 Å) and 3 Y (2 at 3.07 and 1 at 3.24 Å)", "Al4": "3 Pt (2 at 2.53 and 1 at 2.63 Å), 6 Al at 2.84 to 3.26 Å and 3 Y (2 at 3.02 and 1 at 3.13 Å)"}, "lowest_mixture_of_other_formulas": [{"formula": "Y4Pt9Al24", "space_group": "P-1", "share_of_atoms": 0.615, "formation_energy_eV_per_atom": -0.993, "structure_is_by_analogy": true}, {"formula": "Y3Pt5Al6", "space_group": "Immm", "share_of_atoms": 0.326, "formation_energy_eV_per_atom": -1.199, "structure_is_from": "our own calculations"}, {"formula": "YPt3Al5", "space_group": "Pnma", "share_of_atoms": 0.06, "formation_energy_eV_per_atom": -1.104, "structure_is_by_analogy": true}], "energy_above_that_mixture_meV_per_atom": 28}, "notes_on_the_results": {"notes": ["No lower state came from starting with parallel spins."]}, "run_times": {"relaxation_and_ground_state": ["The learned potential PET-MAD, first guess at the structure, which DFT may not use (28 atoms): 11 s on 4 vCPUs (Intel Xeon).", "r²SCAN single point (28 atoms, 24 k-points, spin-polarised): 53 s on 4 vCPUs (Intel Xeon).", "r²SCAN single point, 4 runs (28 atoms): from 17 s (70 k-points, light settings) to 28 s (70 k-points, spin-polarised, light settings) on 16 vCPUs (Intel Xeon), summing to 93 s.", "r²SCAN relaxation, 2 runs (28 atoms): 46 s (100 k-points, 6 steps) and 60 s (192 k-points, 5 steps) on 16 vCPUs (Intel Xeon).", "r²SCAN single point with band energies (28 atoms, 100 k-points, bands at 120 k-points): 16 s on 16 vCPUs (AMD EPYC).", "r²SCAN single point with density of states (28 atoms, 64 k-points, 512-point k-mesh for the density of states): 12 s on 16 vCPUs (AMD EPYC).", "r²SCAN+SOC single point with density of states (28 atoms, 64 k-points, 512-point k-mesh for the density of states): 2.8 min on 16 vCPUs (Intel Xeon).", "Together these used 1.8 vCPU-hours."]}}